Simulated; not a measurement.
{"formula": "Co2NiPd", "space_group": "P4/nmm", "property": "electric field gradients and quadrupole couplings", "method": {"name": "r²SCAN", "program": "our DFT code", "known_error": "In our tests on 74 crystals, none a known magnet or with a U, 83 quadrupole couplings lay typically 10% from the measured ones, but small ones can be far off, and in four salts with nearly degenerate d orbitals Fe's Mössbauer splittings were mostly 1.6 to 3 times too large."}, "notes": ["The gradients are for atoms at rest. Vzz is the tensor's principal value of largest size. A coupling is the size of eQVzz/h, for the isotope's tabulated quadrupole moment Q (Stone, IAEA, INDC(NDS)-0833, 2021). A site's number counts its element's sites in the structure's order.", "The gradient at Pd is what is left of large parts that cancel. In our repeats of gradients over 0.3 × 10²¹ V/m² that passed our other checks, our DFT code's and VASP's sizes differed by over a quarter at 3 of 36 sites of Pd and 12 of 55 of Pt.", "The gradient at Ni is less sure than the known error says. In our repeats of gradients over 0.3 × 10²¹ V/m² that passed our other checks, our DFT code's and VASP's sizes differed by over a quarter at 17 of 48 sites of Ni and 12 of 44 of Ir, against 4% of all others.", "The gradients are those of the magnetic state, whose order, uneven filling of the orbitals or slight distortion can give a site a gradient or an asymmetry that the structure's symmetry forbids. Where it makes a site's atoms differ, the largest is given. An NQR line leaves out the hyperfine field of that order, which would split it.", "The remaining notes are on the crystal's structure and ground state.", "r²SCAN puts the magnetic metals Cr, Fe and Co too low in energy beside many of their compounds, so one that has been made can seem unstable, most of all where that element is among its competing phases.", "r²SCAN can give a metal moments that are too large, or that the real one lacks, and can choose the wrong order."], "caution": "Some of these results are doubtful; see the notes after them.", "structure": {"origin_choice": 2, "cell": {"a": 2.572, "c": 14.329}, "sites": [["Co", "2c", 0.25, 0.25, 0.0565], ["Co", "2c", 0.25, 0.25, 0.2922], ["Ni", "2c", 0.25, 0.25, 0.826], ["Pd", "2c", 0.25, 0.25, 0.5759]], "relaxed_in": "r²SCAN", "starting_structure": "a calculated one from the Alexandria database"}, "values": {"sites": {"Co1": {"Vzz_1e21_V_per_m2": 1.85, "asymmetry": 0.0, "Vzz_axis": "along c", "isotope": "59Co", "quadrupole_coupling_size_MHz": 18.8, "highest_NQR_line_MHz": 4.02}, "Co2": {"Vzz_1e21_V_per_m2": -4.1, "asymmetry": 0.0, "Vzz_axis": "along c", "isotope": "59Co", "quadrupole_coupling_size_MHz": 41.7, "highest_NQR_line_MHz": 8.93}, "Ni": {"Vzz_1e21_V_per_m2": -2.18, "asymmetry": 0.0, "isotope": "61Ni", "quadrupole_coupling_size_MHz": 8.55, "highest_NQR_line_MHz": 4.28}, "Pd": {"Vzz_1e21_V_per_m2": 2.27, "asymmetry": 0.0, "isotope": "105Pd", "quadrupole_coupling_size_MHz": 36.2, "highest_NQR_line_MHz": 10.9}}}, "ground_state": {"method": "r²SCAN", "program": "our DFT code", "energy_above_hull_meV_per_atom": 64, "magnetic_order": "ferromagnetic"}, "notes_on_the_results": {"notes": ["By Löwdin's projections, Co1's d orbitals hold 7.74 electrons, and dxy + dx²−y² − (dxz + dyz)/2 − dz² is +0.05, with z along the axis of Vzz; Co2's d orbitals hold 7.67 electrons, and dxy + dx²−y² − (dxz + dyz)/2 − dz² is −0.11, with z along the axis of Vzz. These counts move charge from anions to cations, so they compare only between sites with like neighbours, and to about 0.03 electron. A positive imbalance makes Vzz more positive, but uneven p orbitals, which aren't counted, often outweigh it.", "At Ni and Pd, a coarser mesh of k-points may change the gradient by up to a quarter, or by 0.04 × 10²¹ V/m² where it is small."]}, "run_times": {"this_property": ["Our DFT code, r²SCAN single point with electric field gradients, 2 runs (8 atoms, spin-polarised): 36 s (1,944 k-points) and 50 s (3,872 k-points) on 16 vCPUs (AMD EPYC).", "Our DFT code, r²SCAN single point (8 atoms, 900 k-points, spin-polarised): 2.9 min on 4 vCPUs (Intel Xeon).", "Together these used 34 vCPU-minutes."]}}